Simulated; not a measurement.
{"title": "Later ligand exchange, on hydroxylated α-Al₂O₃(0001), with 15.3 bridging OH per nm²: first Ta(NMe₂)₅ binds at O–H and loses NMe₂ as HNMe₂; and in this step the grafted group loses NMe₂ as HNMe₂ to another O–H", "sort": "later ligand exchange", "process": "Steps of this sort occur in a precursor's half-cycle of atomic layer deposition. These molecules and this surface are one of many combinations that were calculated for comparison, and need not be a working process.", "equation": "O–H* + O–Ta(NMe₂)₄* → (O)₂Ta(NMe₂)₃* + HNMe₂", "notation": "A star marks what is bound to the surface. The atoms before a grafted atom count the surface's hydrogens that its ligands have taken, and it may be bonded to more. NMe₂ is dimethylamido.", "surface": "hydroxylated α-Al₂O₃(0001), with 15.3 bridging OH per nm², carrying the product of O–H* + Ta(NMe₂)₅ → O–Ta(NMe₂)₄* + HNMe₂. Its Ta atom is bonded to one O of the face's own", "molecules": ["Ta(NMe₂)₅, pentakis(dimethylamido)tantalum (PDMAT)", "HNMe₂, dimethylamine"], "series": [{"series": "on several surfaces: first Ta(NMe₂)₅ binds at X–H and loses NMe₂ as HNMe₂; and in this step the grafted group loses NMe₂ as HNMe₂ to another X–H", "what_changes": "the surface", "here": "hydroxylated α-Al₂O₃(0001), with 15.3 bridging OH per nm²"}, {"series": "on hydroxylated α-Al₂O₃(0001), with 15.3 bridging OH per nm²: first TaL₅ binds at O–H and loses L as HL; and in this step the grafted group loses L as HL to another O–H", "what_changes": "the ligand L", "here": "NMe₂"}, {"series": "on hydroxylated α-Al₂O₃(0001), with 15.3 bridging OH per nm²: Ta(NMe₂)₅ loses one NMe₂ after another, the first as it arrives from the gas", "what_changes": "the number of ligands already lost", "here": 1}], "method": {"slab": "The slab was cut from the bulk crystal, with 4 Al–O₃–Al layers, of which the lowest is held. Each outer Al was replaced by three H. Its back is bare and relaxed. The cell has r²SCAN+rVV10's own lattice constants. For this record DFT relaxed all but the 35 held atoms of the slab's 190 (Al₄₉TaC₈H₄₄N₄O₈₄), in a periodic cell of 12.58 by 12.58 Å at 120° (1.37 nm²) that is 25 Å high. Any DFT that went into making the slab beforehand, as for its lattice constants, was done in our DFT code, another plane-wave PAW code.", "dft": "Plane-wave PAW DFT in VASP 6.6.1, with a cutoff of 500 eV, the Γ point alone, Gaussian smearing of 0.01 eV and a dipole correction. Each gas is one molecule in a box, at the same cutoff. The PAW datasets are VASP's Al, C_GW_new, H_GW, N_GW_new, O_GW_new and Ta_sv_GW, whose projectors are applied in real space on slabs. Structures were converged on r²SCAN+rVV10's own forces, to 0.03 eV/Å unless a doubt says otherwise, by our optimiser, in which a learned potential only chooses the next point. Each energy is then a single point from a fresh start, with its total moment held at a whole number. Where a closed shell on a slab had orbitals that polarise easily, or a narrow gap, a start with opposed moments was tried too, and a triplet if that won, if the gap was narrow or, in r²SCAN+rVV10, if one atom had filled and empty levels close together. A molecule with a small gap was tried at other total moments. Other methods began from r²SCAN+rVV10's moments, and on a slab kept an open shell's total. The lowest state is given, and that search can miss a lower one. The values in HSE06-D3(BJ), rev-vdW-DF2 and RPBE are such single points on r²SCAN+rVV10's structures, and not those methods' own minima or saddles. RPBE has no dispersion term, so can put a state that dispersion binds, as it does a large adsorbed molecule, far too high. Short launches in RPBE start each run, seed its spins, and print the charges of r²SCAN+rVV10's orbitals, which they then hold still. Their energies and forces, of which VASP can warn, aren't used.", "search": "Paths were searched with the potential PET-MAD (PET-MAD-S 1.6, learned from r²SCAN without spin), with D3(BJ) added. From 27 choices of reacting atoms it relaxed 224 poses with the bonds half made, tried to climb from 33 of them to saddles, and drove the bonds from 20 other starts, and found 35 paths, repeats included. The choices were of these sorts: at an OH bonded to two Al, with that group's own hydrogen; at an OH bonded to two Al, with the proton of a neighbour, an OH bonded to two Al. A second learned potential made 184 further searches for saddles. The path that is given began as the second potential's proposal. 6 of the lowest paths were then tried in DFT. The record gives one that runs downhill from the gas if there is one, and otherwise the lowest, preferring those without side reactions. Each saddle has a negative curvature in DFT, and was followed down on both sides. A lower path, or another reaction altogether, may exist.", "zero_point_terms": "They are harmonic, from the vibrations of 15 atoms at and around the reacting bonds, with all the others held. Each is for r²SCAN+rVV10's own states, and needn't suit a method whose value is between others. None is given for a value whose free molecule isn't wholly among those atoms. DFT's are from central differences of 0.03 Å, which soften the turning of an X–H, so that a free H₂'s or HF's reads up to about 200i cm⁻¹. "}, "known_errors": ["This sort of step missed our check against measurements. Against 4 measured apparent activation energies, of silanes with silica's OH and of water with Al–CH₃, with zero-point terms added, r²SCAN+rVV10 was off by 0.27 eV on average (31% of their mean size), and too low in 2. On the same structures the error was 0.26 eV (30%) in HSE06-D3(BJ), 0.28 eV (33%) in rev-vdW-DF2, 0.48 eV (56%) in RPBE. Of 5 differences over 0.3 eV between those cases, r²SCAN+rVV10 had the right sign in 3, and was off by 0.45 eV (55%) on average. One reference was measured in supercritical CO₂, and one is our slope through two measured rates. No barrier of a metal precursor, or on a nitride, was checked. As a rough test of energies, one molecule's ligand exchanges in r²SCAN+rVV10 released this share of a whole cycle's measured heat, which includes the film's condensation: 72% for Al₂O₃. These checks, and any counts of repeated searches, are from calculations in our DFT code, another code. On our DFT code's structures for 81 cases, VASP's barriers and energies differed from that code's by a mean 0.016 eV in r²SCAN+rVV10 (1.4% of their mean size), by 0.009 eV or less in HSE06-D3(BJ) and RPBE (under 1%), and by 0.031 eV in rev-vdW-DF2 (3%). In the 38 quickest of 64 cases that were repeated whole, r²SCAN+rVV10's values differed by a median 0.013 eV (1%). But three of those searches ended with another path or site, and had values up to fourfold, or 1.5 eV, apart.", "In 97 random steps of this kind, searched with one potential, a second search with twice the tries found a path more than 0.1 eV lower, or one with no barrier, in 16, where barriers averaged 0.9 eV. Three slower ones hadn't ended, and neither search can find a mechanism that wasn't among its routes.", "In our DFT code, a finer k-mesh moved barriers and reaction energies by under 0.01 eV on average (under 1%), and by 0.17 eV at most.", "Energies are electronic ones, extrapolated to no smearing, with no zero-point, thermal or entropy terms and no spin–orbit coupling. They hold for this slab and coverage, and the slab's size wasn't varied for this case."], "doubts": ["Some of these results are doubtful; see the notes after them."], "reacting_bonds": {"site_and_mechanism": "at an OH bonded to two Al, with the proton of a neighbour, an OH bonded to two Al", "bonds_to_form": ["H141–N165", "Ta154–O114"], "bonds_to_break": ["O121–H141"], "pairs_that_the_search_drew_together": ["H135–O121"], "bonds_free_to_break_or_stay": ["Ta154–N165", "O114–H135"]}, "outcome": "One saddle was found on the path.", "values": [{"quantity": "barrier", "definition": "The energy of the saddle less that of the surface before the step. The path itself starts 0.28 eV above the latter, and no barrier between those two was calculated.", "eV": {"r²SCAN+rVV10": 0.56, "HSE06-D3(BJ)": 0.65, "rev-vdW-DF2": 0.58, "RPBE": 0.97}, "agreement": "The slab's 3 methods with dispersion span 0.09 eV, or 16% of r²SCAN+rVV10's value.", "zero_point_term_to_add_eV": {"r²SCAN+rVV10": -0.1}}, {"quantity": "reverse barrier", "definition": "The energy of the saddle less that of the path's end.", "eV": {"r²SCAN+rVV10": 1.35, "HSE06-D3(BJ)": 1.5, "rev-vdW-DF2": 1.31, "RPBE": 1.75}, "agreement": "The slab's 3 methods with dispersion span 0.19 eV, or 14% of r²SCAN+rVV10's value.", "zero_point_term_to_add_eV": {"r²SCAN+rVV10": -0.14}}, {"quantity": "reaction energy", "definition": "The energy of the products apart less that of the surface before the step. It's negative where the step releases energy. The surface after was relaxed from this path's end, and may not be in its lowest form.", "eV": {"r²SCAN+rVV10": -0.47, "HSE06-D3(BJ)": -0.56, "rev-vdW-DF2": -0.44, "RPBE": -1.32}, "agreement": "The slab's 3 methods with dispersion agree on the sign, and span 0.12 eV, or 26% of r²SCAN+rVV10's value. RPBE, without dispersion, has the same sign as r²SCAN+rVV10."}, {"quantity": "reaction energy to the lowest product found", "definition": "The same equation's energy, to the lowest product of a separate search over sites and conformers, which a learned potential proposed and DFT relaxed. No path to that product was calculated. This case's series take this value. Its route or site, before it relaxed: with the Ta set on three O of the face's, in a search over the places beside its anchor. In it O124 is bonded to Al110, Ta154 and Al103; Ta154 is bonded to O124, O128, N156, N174, N183 and O116.", "eV": {"r²SCAN+rVV10": -0.66, "HSE06-D3(BJ)": -0.71, "rev-vdW-DF2": -0.69, "RPBE": -1.37}, "agreement": "The slab's 3 methods with dispersion agree on the sign, and span 0.05 eV, or 8% of r²SCAN+rVV10's value. RPBE, without dispersion, has the same sign as r²SCAN+rVV10."}, {"quantity": "reaction energy before anything leaves", "definition": "The energy of the path's end less that of the surface before the step.", "eV": {"r²SCAN+rVV10": -0.8, "HSE06-D3(BJ)": -0.86, "rev-vdW-DF2": -0.73, "RPBE": -0.78}, "agreement": "The slab's 3 methods with dispersion agree on the sign, and span 0.13 eV, or 16% of r²SCAN+rVV10's value. RPBE, without dispersion, has the same sign as r²SCAN+rVV10.", "zero_point_term_to_add_eV": {"r²SCAN+rVV10": 0.04}}, {"quantity": "desorption energy of what leaves", "definition": "The energy of the products apart less that of the path's end. It includes the surface's relaxation afterwards, and no barrier to it was searched for.", "eV": {"r²SCAN+rVV10": 0.33, "HSE06-D3(BJ)": 0.29, "rev-vdW-DF2": 0.28, "RPBE": -0.54}, "agreement": "The slab's 3 methods with dispersion agree on the sign, and span 0.05 eV, or 15% of r²SCAN+rVV10's value. RPBE, without dispersion, has the opposite sign to r²SCAN+rVV10."}], "rate_constants": {"about": "log₁₀ of rates in s⁻¹ over one saddle at one site, by harmonic transition-state theory. Each takes its method's energies, and r²SCAN+rVV10's quantum vibrations of the atoms that the zero-point terms cover, with those under 50 cm⁻¹ raised to that. The spread is that of the methods with dispersion. It isn't the whole error, since tunnelling, other paths, anharmonic motion and the other atoms' entropy are left out. None is given where a barrier is too low for the theory, or from a molecule that the method binds by under 3kT. They haven't been checked against measurements, and aren't rates of growth or etching.", "tables": [{"of": "From the surface before the step over the saddle.", "rates": [{"celsius": 100, "log10_per_second": {"r²SCAN+rVV10": 6.7, "HSE06-D3(BJ)": 5.5, "rev-vdW-DF2": 6.4, "RPBE": 1.1}, "spread_in_decades": 1.2}, {"celsius": 200, "log10_per_second": {"r²SCAN+rVV10": 8.0, "HSE06-D3(BJ)": 7.1, "rev-vdW-DF2": 7.8, "RPBE": 3.6}, "spread_in_decades": 0.9}, {"celsius": 300, "log10_per_second": {"r²SCAN+rVV10": 8.9, "HSE06-D3(BJ)": 8.2, "rev-vdW-DF2": 8.7, "RPBE": 5.3}, "spread_in_decades": 0.7}, {"celsius": 400, "log10_per_second": {"r²SCAN+rVV10": 9.5, "HSE06-D3(BJ)": 8.9, "rev-vdW-DF2": 9.4, "RPBE": 6.4}, "spread_in_decades": 0.6}]}, {"of": "Backwards from the path's end over the saddle. The molecule can desorb instead, so this doesn't rank gases by how readily they react.", "rates": [{"celsius": 100, "log10_per_second": {"r²SCAN+rVV10": -3.4, "HSE06-D3(BJ)": -5.4, "rev-vdW-DF2": -2.8, "RPBE": null}, "spread_in_decades": 2.6}, {"celsius": 200, "log10_per_second": {"r²SCAN+rVV10": 0.1, "HSE06-D3(BJ)": -1.5, "rev-vdW-DF2": 0.6, "RPBE": null}, "spread_in_decades": 2.1}, {"celsius": 300, "log10_per_second": {"r²SCAN+rVV10": 2.4, "HSE06-D3(BJ)": 1.1, "rev-vdW-DF2": 2.8, "RPBE": null}, "spread_in_decades": 1.7}, {"celsius": 400, "log10_per_second": {"r²SCAN+rVV10": 4.0, "HSE06-D3(BJ)": 2.9, "rev-vdW-DF2": 4.4, "RPBE": null}, "spread_in_decades": 1.5}]}]}, "notes": ["HSE06-D3(BJ)'s exact exchange is on VASP's coarser grid (PRECFOCK = Fast). "], "states": {"about": "All of these are r²SCAN+rVV10's, unless a key names another method. An atom's number is its place in the cell, and a bonded neighbour is any atom within about 1.3 times the sum of the covalent radii, which at a saddle can be a mere contact. Energies count from the surface before the step, with any arriving gas far away. An imaginary wavenumber is from DFT's curvature along a direction that the optimiser's model gave, so its size is roughly a lower limit. Stiff vibrations are the harmonic ones above 1300 cm⁻¹, of the atoms around the reacting bonds alone. A slab's gap and edges are those of the whole thin slab at its k-points, surface states and underside included, so they aren't the material's own. Where a molecule has no bound empty level, its LUMO is a state of its box. The dipole is the whole cell's, and is positive where its positive end is on top. Bader's charges are from VASP's smooth valence density, in basins that critic2 found, and in tests lay up to 0.23 e from those of our DFT code (about 6% of Si's, and 10% of H's). ", "in_order": [{"state": "the surface before the step", "is": "a minimum", "energy_eV": 0.0, "lengths_Å": {"H141–N165": 4.93, "Ta154–O114": 3.6, "O121–H141": 0.96, "H135–O121": 2.56, "Ta154–N165": 2.12, "O114–H135": 0.99}, "stiff_vibrations_per_cm": [3204, 3774], "bonded_neighbours_Å": {"O114": "H135 0.99, Al110 1.80, Al100 1.85", "O121": "H141 0.96, Al107 1.83, Al100 1.93", "H135": "O114 0.99", "H141": "O121 0.96", "Ta154": "O128 1.87, N174 1.99, N183 2.01, N165 2.12, N156 2.12", "N165": "C166 1.46, C164 1.46, Ta154 2.12"}, "bader_charges_e": {"O114": -1.52, "O121": -1.47, "H135": 0.65, "H141": 0.63, "Ta154": 2.63, "N165": -1.27}, "gap_eV": {"r²SCAN+rVV10": 3.22, "HSE06-D3(BJ)": 4.08}, "band_edges_from_the_vacuum_eV": {"r²SCAN+rVV10": {"highest_filled": -4.37, "lowest_empty": -1.15}, "HSE06-D3(BJ)": {"highest_filled": -4.94, "lowest_empty": -0.86}}, "dipole_e_Å": 0.75}, {"state": "the path's start", "is": "a minimum", "energy_eV": 0.28, "lengths_Å": {"H141–N165": 1.74, "Ta154–O114": 3.01, "O121–H141": 1.0, "H135–O121": 2.92, "Ta154–N165": 2.14, "O114–H135": 0.96}}, {"state": "the saddle", "is": "a saddle", "energy_eV": 0.56, "lengths_Å": {"H141–N165": 1.2, "Ta154–O114": 2.56, "O121–H141": 1.33, "H135–O121": 2.87, "Ta154–N165": 2.32, "O114–H135": 0.97}, "angles_deg": {"O121–H141–N165": 164, "Ta154–N165–H141": 86, "N165–Ta154–O114": 69, "H135–O114–Ta154": 120}, "imaginary_wavenumber_per_cm": 530, "stiff_vibrations_per_cm": [1572, 1668, 3705], "bonded_neighbours_Å": {"O114": "H135 0.97, Al110 1.85, Al100 2.01, Ta154 2.56", "O121": "Al107 1.77, Al100 1.84", "H135": "O114 0.97", "H141": "N165 1.20", "Ta154": "O128 1.91, O114 2.56, N183 2.00, N174 2.02, N156 2.09, N165 2.32", "N165": "H141 1.20, C166 1.46, C164 1.47, Ta154 2.32"}, "bader_charges_e": {"O114": -1.46, "O121": -1.54, "H135": 0.64, "H141": 0.55, "Ta154": 2.68, "N165": -1.24}, "gap_eV": {"r²SCAN+rVV10": 2.98, "HSE06-D3(BJ)": 3.87}, "dipole_e_Å": 0.98}, {"state": "the path's end", "is": "a minimum", "energy_eV": -0.8, "lengths_Å": {"H141–N165": 1.02, "Ta154–O114": 2.24, "O121–H141": 3.41, "H135–O121": 2.87, "Ta154–N165": 4.6, "O114–H135": 0.97}, "stiff_vibrations_per_cm": [1483, 3466, 3543], "bonded_neighbours_Å": {"O114": "H135 0.97, Al110 1.84, Al100 2.07, Ta154 2.24", "O121": "Al107 1.80, Al100 2.00, Ta154 2.03", "H135": "O114 0.97", "H141": "N165 1.02", "Ta154": "N174 2.01, N183 2.04, N156 2.04, O121 2.03, O128 2.03, O114 2.24", "N165": "H141 1.02, C164 1.45, C166 1.45"}, "bader_charges_e": {"O114": -1.47, "O121": -1.48, "H135": 0.66, "H141": 0.47, "Ta154": 2.75, "N165": -1.19}, "gap_eV": {"r²SCAN+rVV10": 3.35, "HSE06-D3(BJ)": 4.28}, "dipole_e_Å": 0.58, "other_bonds_since_the_reactants": "Al100–O128 and O121–Ta154 formed"}, {"state": "the surface after the step", "is": "a minimum", "lengths_Å": {"Ta154–O114": 2.31, "H135–O121": 2.91, "O114–H135": 0.97}, "stiff_vibrations_per_cm": [3593], "bonded_neighbours_Å": {"O114": "H135 0.97, Al110 1.85, Al100 2.03, Ta154 2.31", "O121": "Al107 1.80, Al100 2.00, Ta154 2.00", "H135": "O114 0.97", "Ta154": "O121 2.00, O128 2.01, O114 2.31, N174 2.02, N183 2.03, N156 2.03"}, "bader_charges_e": {"O114": -1.48, "O121": -1.48, "H135": 0.66, "Ta154": 2.76}, "gap_eV": {"r²SCAN+rVV10": 3.41, "HSE06-D3(BJ)": 4.34}, "band_edges_from_the_vacuum_eV": {"r²SCAN+rVV10": {"highest_filled": -4.64, "lowest_empty": -1.23}, "HSE06-D3(BJ)": {"highest_filled": -5.22, "lowest_empty": -0.88}}, "dipole_e_Å": 0.64, "other_bonds_since_the_reactants": "Al100–O128 and O121–Ta154 formed"}, {"state": "the leaving gas", "is": "a molecule of C₂H₇N", "lengths_Å": {"H141–N165": 1.01}, "stiff_vibrations_per_cm": [1473, 3494], "bonded_neighbours_Å": {"H141": "N165 1.01", "N165": "H141 1.01, C166 1.45, C164 1.45"}, "bader_charges_e": {"H141": 0.4, "N165": -1.14}, "homo_lumo_gap_eV": {"r²SCAN+rVV10": 5.13, "HSE06-D3(BJ)": 5.61}}]}, "structures": {"about": "Positions in Å of the reacting groups and the atoms that hold them, with the vacuum along +z. The slab is periodic in its plane, so two bonded atoms may be printed a cell apart. The minima and saddles are r²SCAN+rVV10's.", "the path's start": "Al100 1.74 5.19 11.43; Al107 -0.95 4.69 11.71; Al110 2.76 7.77 11.71; O114 1.69 6.66 12.66; O121 0.57 4.27 12.58; O128 3.12 4.59 12.89; H135 0.89 7.16 12.84; H141 0.66 4.68 13.49; Ta154 3.03 4.97 14.76; N156 5.11 4.77 15.18; C164 0.36 6.53 15.37; N165 0.93 5.20 15.13; C166 0.01 4.24 15.71; H167 0.99 7.31 14.95; H168 0.25 6.72 16.45; H169 -0.64 6.60 14.92; H170 0.16 4.09 16.79; H171 0.08 3.26 15.23; H172 -1.03 4.58 15.57; N174 2.90 3.25 15.80; C182 3.04 6.52 17.08; N183 3.22 6.74 15.66", "the saddle": "Al100 1.72 5.15 11.46; Al107 -0.91 4.68 11.73; Al110 2.77 7.77 11.71; O114 1.77 6.65 12.79; O121 0.56 4.33 12.64; O128 3.15 4.61 12.81; H135 0.97 7.14 12.99; H141 0.46 4.99 13.79; Ta154 2.86 5.21 14.60; N156 4.88 5.09 15.12; C164 0.02 6.65 15.27; N165 0.57 5.34 14.93; C166 -0.22 4.34 15.65; H167 0.60 7.46 14.85; H168 0.02 6.79 16.36; H169 -1.02 6.73 14.93; H170 0.10 4.23 16.70; H171 -0.14 3.37 15.16; H172 -1.28 4.63 15.66; N174 2.71 3.56 15.74; C182 2.68 6.73 16.98; N183 2.90 6.96 15.56", "the path's end": "Al100 1.79 5.17 11.34; Al107 -0.87 4.70 11.79; Al110 2.78 7.79 11.71; O114 1.65 6.73 12.70; O121 0.61 4.42 12.77; O128 3.06 4.68 12.65; H135 0.85 7.28 12.77; H141 -2.33 5.09 14.38; Ta154 1.85 5.10 14.22; N156 3.58 5.32 15.28; C164 -2.85 6.52 15.71; N165 -2.60 5.14 15.36; C166 -3.75 4.29 15.62; H167 -2.00 7.13 15.38; H168 -2.93 6.62 16.80; H169 -3.79 6.94 15.29; H170 -3.92 4.21 16.70; H171 -3.58 3.29 15.22; H172 -4.69 4.66 15.16; N174 1.38 3.58 15.46; C182 0.40 6.19 16.65; N183 0.95 6.55 15.34"}, "notes_on_the_results": {"doubts": ["Another proposed path, which might be lower, came to nothing in DFT. What stays took another site."]}, "run_times": ["search for the lowest product with the learned potential PET-MAD and D3(BJ), 2 runs (190 to 200 atoms): 685 to 1,475 s each on 16 vCPUs (AMD EPYC, Intel Xeon).", "first guesses at the step's saddles with the learned potential PET-MAD and D3(BJ), 2 runs (190 to 200 atoms): 1,196 to 1,246 s each on 16 vCPUs (AMD EPYC).", "relaxations with a learned potential, and not DFT, 2 runs (180 to 190 atoms): 29 to 94 s each on one shared H100.", "checks of the proposed structures with the learned potential PET-MAD and D3(BJ), 3 runs (190 to 200 atoms): 138 to 442 s each on 8 vCPUs (AMD EPYC, Intel Xeon).", "r²SCAN+rVV10 relaxation in VASP, with the learned potential PET-MAD choosing the steps, 13 runs (154 to 190 atoms): 314 to 1,358 s each on 32 vCPUs (AMD EPYC, Intel Xeon).", "r²SCAN+rVV10 single point in VASP, after a rough start in RPBE, 16 runs (154 to 190 atoms): 377 to 2,023 s each on 32 vCPUs (AMD EPYC, Intel Xeon).", "r²SCAN+rVV10 relaxation of a molecule in VASP, with the learned potential PET-MAD choosing the steps, 3 runs (10 to 46 atoms): 133 to 4,478 s each on 8 vCPUs (AMD EPYC).", "r²SCAN+rVV10 single point of a molecule in VASP, after a rough start in RPBE, 3 runs (10 to 46 atoms): 127 to 8,019 s each on 8 vCPUs (AMD EPYC).", "relaxations with the learned potential PET-MAD and D3(BJ), 2 runs (180 to 190 atoms): 375 to 604 s each on 16 vCPUs (AMD EPYC).", "search for the step's paths with the learned potential PET-MAD and D3(BJ) (190 atoms): 10,202 s on 16 vCPUs (AMD EPYC).", "searches for saddles and their ends with a learned potential, and not DFT, 3 runs (190 atoms): 15 to 139 s each on one shared H100.", "turning groups about their bonds, with no energies: 7 s on 4 vCPUs (AMD EPYC).", "r²SCAN+rVV10 search for saddles and their ends in VASP, with the learned potential PET-MAD choosing the steps (190 atoms): 34,898 s on 32 vCPUs (AMD EPYC).", "rev-vdW-DF2 single point in VASP, after a rough start in RPBE, 5 runs (180 to 190 atoms): 801 to 1,545 s each on 16 vCPUs (AMD EPYC, Intel Xeon).", "RPBE single point in VASP, after a rough start in RPBE, 5 runs (180 to 190 atoms): 584 to 743 s each on 16 vCPUs (AMD EPYC, Intel Xeon).", "HSE06-D3(BJ) single point in VASP, after a rough start in RPBE, 5 runs (180 to 190 atoms): 3,103 to 4,766 s each on 32 vCPUs (AMD EPYC, Intel Xeon).", "rev-vdW-DF2 single point of a molecule in VASP, after a rough start in RPBE (10 atoms): 59 s on 8 vCPUs (AMD EPYC).", "RPBE single point of a molecule in VASP, after a rough start in RPBE (10 atoms): 37 s on 8 vCPUs (AMD EPYC).", "HSE06-D3(BJ) single point of a molecule in VASP, after a rough start in RPBE (10 atoms): 42 s on 8 vCPUs (AMD EPYC).", "r²SCAN+rVV10 force constants by finite differences in VASP, 4 runs (180 to 190 atoms): 6,179 to 10,870 s each on 32 vCPUs (AMD EPYC, Intel Xeon).", "r²SCAN+rVV10 force constants by finite differences in VASP (10 atoms): 859 s on 8 vCPUs (AMD EPYC)."]}